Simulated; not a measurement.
{"formula": "Ra(OH)Cl", "space_group": "Pnma", "property": "relaxed structure and formation energy", "method": {"name": "r²SCAN", "program": "dft", "known_error": "On oxides and halides in our tests, it missed measured formation enthalpies by 0.07 eV per atom and volumes by 1% on average."}, "notes": ["The values with spin–orbit coupling rest on a further run, with no atom moved. All the others leave it out.", "The hull is built from a list of measured and predicted phases of these elements, in the same method. Most of those were relaxed by a learned potential and then loosely by DFT, which in a few left the potential's cell as it was.", "The formation energy leaves out zero-point energy, which matters with so much hydrogen.", "The formation energy is relative to bcc Ra, O₂ molecules, H₂ molecules and Cl₂ molecules.", "Nearly all the compounds of Ra from which the hull is built are copies of like elements' compounds, so a missing competing phase is likelier than usual.", "Radium has no stable isotope, so this crystal is radioactive.", "The gap in r²SCAN is typically 20 to 30% too narrow, by our tests."], "values": {"formation_energy_eV_per_atom": -2.284, "energy_above_hull_meV_per_atom": 0, "cohesive_energy_eV_per_atom": 4.27, "band_gap_eV": 5.32, "gap_is_direct": false, "least_direct_gap_eV": 5.41, "density_g_per_cm3": 5.9, "volume_Å3_per_atom": 19.58, "magnetic_order": "none", "formation_energy_with_spin_orbit_eV_per_atom": -2.282, "band_gap_with_spin_orbit_eV": 5.27, "least_direct_gap_with_spin_orbit_eV": 5.34, "dimensions_of_bonding": 3, "is_polar": false, "nearest_neighbours_Å": {"O–H": 0.97, "H–Cl": 2.39, "Ra–O": 2.72}, "neighbours": {"Ra": "4 O (1 at 2.72, 1 at 2.88 and 2 at 2.90 Å) and 6 Cl (5 at 3.32 to 3.47 and 1 at 3.90 Å)", "O": "1 H at 0.97 Å and 4 Ra (1 at 2.72, 1 at 2.88 and 2 at 2.90 Å)", "H": "1 O at 0.97 Å, facing 1 Cl at 2.39 Å (O–H···Cl 152°)", "Cl": "1 H at 2.39 Å (bonded to another atom) and 6 Ra (5 at 3.32 to 3.47 and 1 at 3.90 Å)"}, "lowest_mixture_of_other_formulas": [{"formula": "Ra(OH)2", "space_group": "P2_1/c", "share_of_atoms": 0.625, "formation_energy_eV_per_atom": -1.869, "structure_is_by_analogy": true}, {"formula": "RaCl2", "space_group": "Fm-3m", "share_of_atoms": 0.375, "formation_energy_eV_per_atom": -2.896, "structure_is_by_analogy": true}], "energy_above_that_mixture_meV_per_atom": -30}, "structure": {"cell": {"a": 7.59, "b": 4.937, "c": 8.361}, "sites": [["Ra", "4c", 0.1886, 0.25, 0.1068], ["O", "4c", 0.3321, 0.25, 0.4254], ["H", "4c", 0.212, 0.25, 0.4641], ["Cl", "4c", 0.4985, 0.25, 0.8266]], "relaxed_in": "r²SCAN", "before_relaxation": {"source": "a guess, made by putting other elements into another crystal's structure, with its cell estimated from like compounds, by learned potentials and a fit to DFT's volumes", "space_group": "Pnma", "cell": {"a": 7.414, "b": 4.704, "c": 9.405}, "sites": [["Ra", "4c", 0.2025, 0.25, 0.1018], ["O", "4c", 0.347, 0.25, 0.4411], ["H", "4c", 0.2169, 0.25, 0.4263], ["Cl", "4c", 0.4814, 0.25, 0.8288]]}}, "notes_on_the_results": {"notes": ["DFT reaches this structure both by itself and after a learned potential has taken the relaxation's first steps. No distortion of lower symmetry was looked for, except any that an order of spins or orbitals brings, so the crystal may be unstable against one.", "Through its 4 O and 6 Cl, Ra shares faces with 10 Ra, edges with 2 Ra, and corners with 6 Ra.", "Another structure of this formula, one built by analogy with a form of BaOHCl, in space group P6_3mc, lies 27 meV per atom above the crystal.", "No moments survive from a start with parallel spins.", "The band gap is indirect, from a point near k = (0, 0.38, 0) to Γ. The least direct gap lies at Γ. Here k is in the reciprocal axes of the conventional cell."]}, "run_times": {"relaxation_and_ground_state": ["The learned potential PET-MAD, first guess at the structure, which DFT may not use (16 atoms): 12 s on 4 vCPUs (AMD EPYC).", "r²SCAN single point, 4 runs (16 atoms): from 9 s (24 k-points) to 43 s (45 k-points, spin-polarised) on 4 vCPUs (Intel Xeon), summing to 2.0 min.", "r²SCAN relaxation (16 atoms, 45 k-points, 10 steps): 31 s on 16 vCPUs (Intel Xeon).", "r²SCAN relaxation, 2 runs (16 atoms, 24 k-points): 18 s (2 steps) and 2.2 min (13 steps) on 4 vCPUs (Intel Xeon).", "r²SCAN single point with band energies (16 atoms, 45 k-points, bands at 65 k-points): 12 s on 16 vCPUs (Intel Xeon).", "r²SCAN single point with band energies (16 atoms, 45 k-points, bands at 12 k-points): 16 s on 4 vCPUs (Intel Xeon).", "r²SCAN+SOC single point with band energies (16 atoms, 24 k-points, bands at 14 k-points): 53 s on 16 vCPUs (Intel Xeon).", "Together these used 45 vCPU-minutes."]}}